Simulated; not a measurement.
{"formula": "KNaSmTaO5", "space_group": "P4/nmm", "property": "point defect", "of": {"defect": "Na vacancy"}, "method": {"name": "DD-RSH-CAM supercell at one k-point, with the atoms held where r²SCAN left them after a search in PBEsol, and corrected for its size", "program": "VASP 6.6.1, with our DFT code for the band gap and the permittivities, and pydefect 0.10.1 for the correction"}, "notes": ["Charges from +3 to −1 were calculated, in a supercell of 72 atoms whose images lie 11.4 Å apart. There, at one mean-value k-point, away from Γ, VASP relaxed 15 defect structures with PBEsol, and then, with r²SCAN, the best at each charge that the defect held. A relaxation stops, often at its first step in the second functional, once it is predicted to gain under 4 meV more in the first or 8 meV in the second, and that gain is counted. One that runs out of steps may have up to 50 meV left. The size correction (after Kumagai and Oba) uses a static permittivity of 12.2 to 12.8 by axis.", "Each charge's spin was chosen at a k-point that splits degenerate levels, and in PBEsol unless another came close there, so a higher one may be the true one. Only the nearest neighbours are listed, so longer bonds may be left out.", "The remaining notes are on the crystal's structure and ground state.", "Sm is calculated as trivalent, with its 4f electrons held in the core, so their moment and levels are left out. Its PAW file is pslibrary's, regenerated with an added f projector that was set by agreement with VASP.", "Sm's empty 4f level may really lie below the conduction band, and narrow the gap.", "The gap in r²SCAN is usually too narrow, unless a real 4f level lies inside it.", "The ground state's values with spin–orbit coupling are our DFT code's without it, plus the changes that VASP finds in r²SCAN, since our DFT code can't add it with our PAW files that hold 4f electrons in the core."], "caution": "Some of these results are doubtful; see the notes after them.", "structure": {"origin_choice": 2, "cell": {"a": 5.691, "c": 8.226}, "sites": [["K", "2a", 0.75, 0.25, 0], ["Na", "2c", 0.25, 0.25, 0.2411], ["Sm", "2b", 0.75, 0.25, 0.5], ["Ta", "2c", 0.25, 0.25, 0.7407], ["O", "2c", 0.25, 0.25, 0.9649], ["O", "8j", 0.0187, 0.0187, 0.6693]], "relaxed_in": "r²SCAN", "starting_structure": "a calculated one from the Materials Project"}, "values": {"host_band_gap_eV": 6.91, "stable_charges": null, "transition_levels": [{"charges": "+3/+2", "above_valence_band_eV": 1.55, "below_conduction_band_eV": 5.37}, {"charges": "+2/-1", "above_valence_band_eV": null, "below_conduction_band_eV": null}]}, "ground_state": {"method": "r²SCAN", "program": "our DFT code", "energy_above_hull_meV_per_atom": 0, "magnetic_order_without_4f_moments": "none"}, "notes_on_the_results": {"notes": ["VASP then ran DD-RSH-CAM on five of the defect's structures and on the perfect cell, with the atoms held. Those are the states that were stable in r²SCAN or might become so, and the hybrid hasn't tested any other charge. The valence-band top is the perfect cell's highest level, moved by r²SCAN's step from its k-point to the true top, and the gap of 6.9 eV is DD-RSH-CAM's by our DFT code. These values leave out spin–orbit coupling, which hardly changes the ground state's gap. The 4f electrons of Sm are held in the core, so any band edge, level or trapping that they would bring is left out. DD-RSH-CAM's share of exact exchange falls from 100% at short range to 31% at long range, which is the inverse of the crystal's electronic permittivity, and is half way between at 0.4 Å. Where a band edge is made of d levels whose shell isn't full, DD-RSH-CAM's gap can be far too wide: by 1 to 3 eV in the monoxides from MnO to NiO (Liu et al., 2020, J. Phys.: Condens. Matter 32, 015502). In our tests it is 0.7 eV too wide in TiO₂, whose shell is empty, and in LiCoO₂, whose cobalt has no moment, it is 6.5 eV where HSE06 gives 4.2.", "The study in r²SCAN has these doubts. The closed shell at a charge of +1 came out unstable beside a stable open one, from whose structure it wasn't started. So a lower form or spin of it may have been missed, and its energy and levels aren't settled. By this method a hole also traps itself in the perfect crystal, by 0.81 eV, so no more than the rest of its depth binds it to the defect. The hybrid ran only on its structures, so a level beside a charge of +1 isn't settled here either.", "As the Fermi level rises through the gap, the defect's charge seems to go from +3 to +2, then −1. (+3/+2) lies 1.55 eV above the valence-band top and 5.37 eV below the conduction-band bottom. (+2/−1) isn't settled, and came out 2.48 eV above the valence-band top and 4.43 eV below the conduction-band bottom. It takes more than one electron at once (negative U), and there the charge +1 lies 0.98 eV higher and 0 lies 0.32 eV higher.", "Counting from the valence-band top, the study from r²SCAN's energies, in HSE06's gap of 5.1 eV, has (+3/+2) at 0.36 eV; (+2/0) unsettled at 0.70 eV; (0/−1) at 1.15 eV. That puts (+3/+2) 4.72 eV and (0/−1) 3.93 eV below HSE06's conduction-band bottom. That study's energy at a charge of 0 isn't plain r²SCAN's, whose self-interaction tends to spread a carrier. The trapped hole's energy is taken from its orbital, as calculated in the same structure without that carrier. Not all of that study's levels are settled.", "At a charge of −1, its 5 nearest O (at first 2.28 Å away) move about 0.1 Å outwards. At a charge of +2, with one unpaired electron and 96% of the atoms' spin on two O, one O atom nearby moves 1.6 Å, and then has 1 O at 1.35 Å, while 2 other O atoms move 0.8 to 1.0 Å. At a charge of +3, with two unpaired electrons and 96% of the atoms' spin on two O, one O atom nearby moves 1.2 Å towards the site, and then has 1 O at 1.23 Å, while one other O atom moves 1.1 Å towards the site.", "At a charge of +3, DD-RSH-CAM leaves a force of 4.3 eV/Å, net of any in the perfect cell, on an atom, so that state might gain up to some tenths of an eV by relaxing. With self-interaction taken out, the study in r²SCAN traps a hole 1.15 eV from the valence-band top, at a charge of 0. Methods can differ by half an eV or more on such a carrier, even on one structure.", "In the study in r²SCAN, the last hole at a charge of +3 is bound hardly more deeply, if at all, than one that traps itself in the perfect crystal, which gains 0.81 eV with its self-interaction avoided. So it may belong or pass to the host, and that charge may not be stable."], "on_the_method": {"known_error": "This sort of defect wasn't checked systematically, but donors' levels deeper than 0.1 eV were 0.4 eV from measured ones on average, and anion vacancies' 0.2 eV."}}, "run_times": {"this_property": ["Our DFT code, r²SCAN DFPT permittivity and Born charges with their ground state (18 atoms, 36 k-points): 72 s on 16 vCPUs (AMD EPYC).", "Our DFT code, RPA@r²SCAN dielectric matrix at one q-point with its ground state (18 atoms, 2 k-points, 1,112 empty bands, 150 eV screening cutoff): 19 s on 16 vCPUs (Intel Xeon).", "Our DFT code, DD-RSH-CAM single point (18 atoms, 32 k-points): 37 s on 16 vCPUs (Intel Xeon).", "Our DFT code, r²SCAN single point (18 atoms, 36 k-points): 11 s on 4 vCPUs (Intel Xeon).", "Our DFT code, HSE06 single point (18 atoms, 32 k-points): 41 s on 16 vCPUs (Intel Xeon).", "Our DFT code, r²SCAN single point with band energies (18 atoms, 64 k-points, bands at 4 k-points): 17 s on 4 vCPUs (Intel Xeon).", "Our DFT code, r²SCAN DFPT Γ-point phonons, permittivity and Born charges with their ground state (18 atoms, 36 k-points): 3.5 min on 16 vCPUs (AMD EPYC).", "pydefect, finite-size charge corrections, 24 runs: 2 to 4 s each on 4 vCPUs, summing to 53 s.", "Its runs, timed or not, include those on the perfect crystal, and the semilocal search for the defect's structures."]}}